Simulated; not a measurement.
{"material": "amorphous SiO₂/largely crystalline HfO₂ with an oxide layer of 75% Sc and 25% Mg", "family": "dipole layers between amorphous silica and largely crystalline hafnia", "design": {"dopant": "Mg", "codopant": "Sc", "share": 75}, "added_cations_1e14_per_cm2": {"Mg": 1.81, "Sc": 5.44}, "method": "Learned potentials made this structure. NEP89 quenched the two films, and PET-MAD relaxed them, and then, with every mass set to 25 u, melted the middle of the stack at 5000 K, held it at 3200 K for 4.5 ps, cooled it to 1400 K in 9 ps and then to 100 K, and relaxed it. r²SCAN at 500 eV (PAW, Γ point, dipole correction) then relaxed it for up to 12 steps, towards 0.12 eV/Å. Atoms tagged 0 stayed where the potentials put them, and those tagged 2 moved as one body. The undoped stacks' and crystalline oxides' values were calculated beforehand in the DFT code, with the same PAW files. A threshold shift is the vacuum step of a blank, which is the same stack with a layer of HfO₂, less this stack's.", "check_against_measurements": "This method missed its check: for six elements, differences between mean shifts were 0.32 V off, where 0.25 was allowed and predicting no change gives 0.44. That supports a large change's direction, and not its size. The other quantities are unchecked. Measured with Sc alone, in other stacks: −0.05 V for a whole film of its oxide, with fixed charge taken out (Adachi et al., ECS Transactions 11(4), 157, 2007).", "limits": "There is no silicon channel, gate metal or fixed charge, and the layer was put at the interface by hand. The potentials have no explicit long-range electrostatics. PET-MAD's energies favour large dipoles more than r²SCAN's do, so it probably exaggerates differences between layers. The slab's free faces can set its gap. The melt's height is fixed by an assumed volume for each oxide, which the added thickness mostly repeats.", "note": "This is one small glass. Its step scatters from glass to glass by 0.6 to 1.2 V, depending on the layer, so only the mean of many is a prediction. A state's shares are as the DFT code divides it among the atoms, and another division would give other shares.", "zero_of_the_shifts": "The blank only adds HfO₂ to HfO₂, which should shift nothing, yet its vacuum step lies 0.26 ± 0.05 V from that of the stack with no layer, for an unknown cause. So the zero of these shifts is unsure by about that much, and those from the blank were mostly more negative than the measured ones. This layer's mean shift is negative from the blank and positive from the stack with no layer, so the calculation doesn't show which way it moves a threshold.", "threshold_shift_of_all_cells_V": {"mean": -0.183, "standard_error": 0.07, "cells": 128, "mean_from_the_stack_with_no_layer": 0.082}, "r2SCAN": {"vacuum_step_hafnia_less_silica_eV": -1.769, "slab_gap_eV": 3.99, "highest_filled_state_shares": {"O": 0.94, "Si": 0.03, "Hf": 0.0, "Sc": 0.01, "Mg": 0.02}, "lowest_empty_state_shares": {"O": 0.38, "Si": 0.0, "Hf": 0.51, "Sc": 0.11, "Mg": 0.0}, "threshold_shift_V": 0.089, "largest_force_left_eV_per_angstrom": 0.297, "dopants": {"Mg": {"effective_coordination_number": 3.97, "oxygen_bond_angstrom": 1.987, "share_of_its_oxygens_on_Si": 0.62, "share_of_its_oxygens_on_Hf": 0.38}, "Sc": {"effective_coordination_number": 5.04, "oxygen_bond_angstrom": 2.074, "share_of_its_oxygens_on_Si": 0.31, "share_of_its_oxygens_on_Hf": 0.73}}, "Si_O_Si_bridges": 42, "oxygens_on_one_Si": 12, "O_O_bonds": 0}, "structure_from_the_learned_potentials": {"cell_angstrom": [10.5, 10.5, 29.0], "elements": "O O Si O O Si O Si Si O O O Si O O O O O O O O O O Si O O O O O Si Si O Si Si O O O O Si O O O O Si Si O Si Si Si O O Si Si O Si O O O Si O O O Si O Si O O Si O O O Si O O Hf O O O Hf O Hf O O O O O O Hf O O Hf O O O O O Hf O Hf O Hf O Hf O Hf Hf O Hf Hf Hf O Hf O O Hf O O Hf O Hf O Hf O O O O O O O O Hf Hf O Hf O O O O Hf O Hf O O O O Sc Mg O Sc O O Sc Sc Mg O Sc Sc O O O O O O", "tags": "1011100100000111101111000110011001011110001000101000001011010010000110101212212112111221121111211222112222122221212121221122122111121112222112121111111111111111111", "positions_angstrom": [[6.628, 6.706, 11.313], [4.267, 9.809, 9.01], [3.129, 1.486, 12.048], [1.737, 1.247, 12.845], [3.367, 2.453, 17.898], [1.011, 0.326, 6.963], [6.202, 9.382, 7.09], [8.166, 0.007, 12.073], [4.406, 6.244, 7.432], [1.91, 1.123, 5.862], [3.037, 5.492, 7.822], [6.726, 3.792, 5.402], [10.164, 8.204, 6.85], [1.136, 6.495, 10.188], [9.692, 10.487, 11.635], [4.112, 0.196, 12.402], [8.581, 3.608, 11.627], [7.624, 4.59, 7.82], [2.505, 9.307, 10.869], [0.371, 9.465, 17.814], [3.72, 2.958, 12.509], [2.896, 1.276, 10.397], [8.337, 10.475, 8.08], [10.288, 6.881, 9.392], [7.386, 8.302, 9.129], [1.854, 4.012, 9.559], [7.484, 9.09, 11.579], [5.408, 3.419, 7.684], [9.9, 5.67, 8.386], [3.48, 9.183, 12.268], [9.746, 4.056, 12.645], [10.489, 1.35, 7.668], [3.357, 1.663, 6.388], [1.614, 5.058, 10.763], [8.288, 2.269, 6.749], [0.535, 4.448, 11.782], [2.95, 5.302, 11.632], [2.537, 4.71, 14.263], [7.663, 7.807, 10.637], [9.252, 4.658, 5.898], [2.946, 2.609, 7.669], [0.332, 9.541, 6.237], [4.584, 8.006, 12.285], [2.288, 4.052, 7.998], [7.985, 3.82, 6.43], [8.599, 2.178, 9.384], [7.731, 2.647, 10.657], [4.647, 9.438, 7.469], [2.832, 10.341, 9.583], [0.233, 6.815, 6.215], [1.908, 10.267, 8.187], [6.268, 4.406, 8.673], [8.918, 1.454, 7.987], [4.84, 5.424, 6.066], [5.819, 2.634, 16.119], [10.433, 8.205, 8.464], [2.364, 8.926, 13.4], [6.521, 3.627, 10.076], [7.622, 9.087, 7.744], [9.142, 7.108, 10.541], [4.16, 0.255, 6.616], [5.475, 5.844, 8.64], [3.498, 4.537, 12.956], [4.175, 7.852, 7.222], [10.364, 5.351, 6.854], [8.543, 8.26, 6.691], [1.026, 4.237, 6.996], [5.679, 6.857, 12.635], [4.908, 5.436, 13.232], [4.233, 2.712, 5.472], [7.309, 1.295, 11.442], [5.255, 3.833, 6.087], [7.217, 2.663, 15.369], [6.762, 0.77, 23.538], [6.902, 2.693, 19.483], [6.765, 4.27, 23.547], [1.51, 0.768, 23.538], [5.519, 5.968, 17.783], [2.806, 9.511, 23.169], [7.941, 7.59, 19.014], [6.683, 6.068, 19.451], [9.532, 2.518, 21.778], [6.068, 0.853, 19.887], [8.673, 2.303, 18.687], [0.332, 7.802, 19.902], [9.203, 7.77, 23.59], [6.81, 6.017, 21.586], [1.527, 5.449, 15.873], [5.584, 4.269, 19.939], [6.806, 9.52, 21.58], [1.67, 5.966, 19.435], [2.879, 7.589, 19.408], [1.004, 7.244, 15.565], [4.903, 4.0, 15.842], [6.811, 2.526, 21.584], [8.345, 10.004, 18.287], [9.812, 4.092, 18.293], [1.558, 6.014, 21.586], [2.808, 2.514, 23.172], [6.762, 7.771, 23.539], [6.676, 9.479, 19.325], [8.825, 8.179, 16.047], [8.058, 9.517, 23.164], [4.278, 9.513, 21.778], [0.144, 0.768, 22.064], [8.059, 2.516, 23.168], [6.571, 7.064, 13.978], [8.059, 6.017, 23.171], [2.807, 6.012, 23.173], [0.144, 7.767, 22.065], [3.952, 7.764, 23.596], [3.744, 0.523, 17.26], [3.956, 4.262, 23.598], [5.994, 2.882, 17.751], [5.392, 7.764, 22.068], [0.457, 0.675, 19.924], [4.281, 6.014, 21.785], [9.905, 0.813, 18.129], [1.51, 7.764, 23.541], [0.147, 4.267, 22.068], [2.865, 4.262, 19.693], [1.763, 9.312, 19.375], [9.203, 0.764, 23.589], [9.53, 9.518, 21.772], [4.32, 7.259, 15.859], [3.951, 0.759, 23.591], [1.561, 2.524, 21.585], [0.67, 2.516, 18.097], [0.325, 4.328, 19.965], [2.651, 5.531, 17.511], [5.651, 5.859, 15.545], [5.398, 4.266, 22.072], [0.035, 6.088, 18.03], [2.058, 2.349, 19.5], [10.394, 4.257, 16.265], [4.283, 2.517, 21.784], [1.557, 9.515, 21.582], [9.206, 4.265, 23.592], [5.392, 0.764, 22.066], [8.052, 4.638, 19.13], [9.557, 7.915, 17.91], [1.514, 4.267, 23.546], [5.31, 9.548, 17.892], [9.531, 6.017, 21.782], [9.727, 1.218, 16.157], [0.797, 1.451, 14.722], [0.79, 9.986, 12.488], [9.185, 5.248, 13.622], [4.24, 4.22, 18.156], [2.27, 0.626, 15.836], [2.964, 0.473, 19.308], [4.252, 7.772, 17.791], [8.835, 10.102, 15.286], [8.438, 6.788, 14.659], [5.066, 1.236, 15.958], [1.842, 9.059, 15.392], [8.728, 3.851, 15.157], [7.935, 10.465, 13.68], [5.571, 7.781, 19.93], [0.199, 10.012, 14.459], [2.806, 9.137, 17.339], [10.032, 2.898, 13.766], [7.618, 5.453, 15.869]]}, "structure_after_r2SCAN": {"cell_angstrom": [10.5, 10.5, 29.0], "elements": "O O Si O O Si O Si Si O O O Si O O O O O O O O O O Si O O O O O Si Si O Si Si O O O O Si O O O O Si Si O Si Si Si O O Si Si O Si O O O Si O O O Si O Si O O Si O O O Si O O Hf O O O Hf O Hf O O O O O O Hf O O Hf O O O O O Hf O Hf O Hf O Hf O Hf Hf O Hf Hf Hf O Hf O O Hf O O Hf O Hf O Hf O O O O O O O O Hf Hf O Hf O O O O Hf O Hf O O O O Sc Mg O Sc O O Sc Sc Mg O Sc Sc O O O O O O", "tags": "1011100100000111101111000110011001011110001000101000001011010010000110101212212112111221121111211222112222122221212121221122122111121112222112121111111111111111111", "positions_angstrom": [[6.606, 6.707, 11.164], [4.267, 9.809, 9.01], [3.17, 1.507, 11.978], [1.77, 1.306, 12.761], [3.732, 2.403, 17.638], [1.011, 0.326, 6.963], [6.202, 9.382, 7.09], [8.135, 0.036, 12.038], [4.406, 6.244, 7.432], [1.91, 1.123, 5.862], [3.037, 5.492, 7.822], [6.726, 3.792, 5.402], [10.164, 8.204, 6.85], [1.173, 6.531, 10.137], [9.655, 10.516, 11.579], [4.117, 0.196, 12.35], [8.594, 3.692, 11.491], [7.624, 4.59, 7.82], [2.468, 9.344, 10.829], [0.536, 9.458, 17.406], [3.796, 2.971, 12.413], [2.938, 1.303, 10.337], [8.337, 10.475, 8.08], [10.288, 6.881, 9.392], [7.386, 8.302, 9.129], [1.849, 3.99, 9.538], [7.488, 9.082, 11.581], [5.408, 3.419, 7.684], [9.9, 5.67, 8.386], [3.454, 9.2, 12.209], [9.79, 4.077, 12.481], [10.489, 1.35, 7.668], [3.357, 1.663, 6.388], [1.667, 5.094, 10.685], [8.288, 2.269, 6.749], [0.62, 4.473, 11.712], [3.049, 5.325, 11.476], [2.581, 4.779, 14.071], [7.683, 7.822, 10.616], [9.252, 4.658, 5.898], [2.946, 2.609, 7.669], [0.332, 9.541, 6.237], [4.546, 8.007, 12.182], [2.288, 4.052, 7.998], [7.985, 3.82, 6.43], [8.599, 2.178, 9.384], [7.712, 2.663, 10.627], [4.647, 9.438, 7.469], [2.837, 10.363, 9.555], [0.233, 6.815, 6.215], [1.908, 10.267, 8.187], [6.268, 4.406, 8.673], [8.918, 1.454, 7.987], [4.84, 5.424, 6.066], [5.909, 2.649, 15.653], [10.433, 8.205, 8.464], [2.33, 8.953, 13.334], [6.483, 3.616, 10.067], [7.622, 9.087, 7.744], [9.164, 7.119, 10.556], [4.16, 0.255, 6.616], [5.475, 5.844, 8.64], [3.568, 4.552, 12.802], [4.175, 7.852, 7.222], [10.364, 5.351, 6.854], [8.543, 8.26, 6.691], [1.026, 4.237, 6.996], [5.675, 6.883, 12.479], [4.978, 5.433, 13.068], [4.233, 2.712, 5.472], [7.279, 1.324, 11.418], [5.255, 3.833, 6.087], [7.111, 2.866, 14.639], [7.062, 0.729, 23.141], [7.129, 2.636, 19.057], [7.065, 4.228, 23.151], [1.811, 0.727, 23.142], [5.721, 5.954, 17.463], [3.106, 9.469, 22.773], [8.244, 7.583, 18.52], [7.003, 6.062, 19.036], [9.832, 2.476, 21.382], [6.288, 0.811, 19.493], [9.01, 2.252, 18.638], [0.603, 7.756, 19.493], [9.503, 7.728, 23.194], [7.11, 5.975, 21.19], [1.599, 5.507, 15.675], [5.875, 4.227, 19.533], [7.107, 9.478, 21.184], [1.95, 5.933, 19.084], [3.143, 7.568, 19.086], [0.953, 7.335, 15.605], [4.918, 3.987, 15.609], [7.111, 2.485, 21.188], [8.446, 10.122, 17.71], [10.077, 3.989, 17.976], [1.859, 5.973, 21.19], [3.109, 2.472, 22.775], [7.063, 7.73, 23.143], [6.932, 9.464, 18.884], [8.912, 8.195, 15.691], [8.358, 9.475, 22.768], [4.579, 9.471, 21.382], [0.445, 0.726, 21.668], [8.359, 2.474, 22.772], [6.632, 7.089, 13.765], [8.359, 5.975, 22.775], [3.107, 5.97, 22.777], [0.444, 7.725, 21.669], [4.252, 7.722, 23.2], [3.958, 0.497, 16.922], [4.257, 4.221, 23.202], [6.411, 2.798, 17.235], [5.693, 7.723, 21.672], [0.718, 0.607, 19.551], [4.581, 5.973, 21.389], [10.094, 0.809, 17.823], [1.81, 7.722, 23.145], [0.448, 4.226, 21.672], [3.149, 4.238, 19.357], [1.993, 9.283, 18.994], [9.503, 0.723, 23.193], [9.83, 9.477, 21.376], [4.483, 7.224, 15.567], [4.251, 0.717, 23.195], [1.861, 2.482, 21.188], [0.96, 2.437, 17.712], [0.634, 4.252, 19.6], [2.867, 5.509, 17.191], [5.785, 5.819, 15.272], [5.698, 4.225, 21.676], [0.313, 5.958, 17.702], [2.331, 2.322, 19.136], [10.581, 4.189, 15.951], [4.584, 2.475, 21.388], [1.857, 9.474, 21.186], [9.507, 4.224, 23.196], [5.693, 0.723, 21.67], [8.29, 4.592, 18.632], [9.894, 7.779, 17.37], [1.814, 4.225, 23.15], [5.53, 9.527, 17.498], [9.831, 5.976, 21.386], [9.666, 1.462, 15.952], [0.817, 1.599, 14.614], [0.769, 10.078, 12.419], [9.293, 5.275, 13.466], [4.488, 4.22, 17.818], [2.34, 0.696, 15.688], [3.205, 0.43, 18.966], [4.478, 7.75, 17.469], [8.793, 10.193, 15.222], [8.488, 6.815, 14.365], [5.192, 1.224, 15.553], [1.784, 9.195, 15.297], [8.768, 3.828, 14.944], [7.876, 10.529, 13.635], [5.876, 7.759, 19.526], [0.188, 10.166, 14.391], [2.993, 9.116, 17.044], [10.037, 2.883, 13.553], [7.752, 5.477, 15.638]]}, "run_times": ["melt and quench of 2 cells with the learned potential PET-MAD, 64 runs (163 atoms): 2,967 to 6,470 s each on 4 vCPUs (AMD EPYC, Intel Xeon).", "r²SCAN relaxation, 128 runs (163 atoms): 99 to 826 s each on 16 vCPUs (AMD EPYC, Intel Xeon).", "HSE06 single point, 4 runs (163 atoms): 669 to 952 s each on 16 vCPUs (Intel Xeon)."]}